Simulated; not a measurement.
{"material": "amorphous Nb₀.₇Er₀.₃O₂.₂ on 4H-SiC", "family": "amorphous insulators on GaN and silicon carbide", "design": {"channel": "4H-SiC", "host": "Nb", "guest": "Er", "share": 0.3, "nitrogen": 0}, "what": "one periodic stack of amorphous Nb₀.₇Er₀.₃O₂.₂ and 4H-SiC(0001), with two interfaces", "formula": "Er9Nb21C120H24O78Si120", "method": "Quenched from the melt with the learned potential PET-MAD, and partly relaxed in r²SCAN (our DFT code) with the channel's inner planes held. The barriers use this stack's line-up, HSE06 edges for the channel, and dielectric-dependent PBE0 edges for the vibrating glass. The channel is two mirrored halves, whose backs are capped with hydrogen and face each other across a gap.", "check_against_measurements": {"summary": "Barriers for holes were compared with 18 photoemission values from three groups, mostly of simple oxides on GaN. A change of insulator within one group's values was 0.63 eV off, against 1.03 eV for predicting no change, but among the metal oxides alone it was hardly better than predicting no change. Barriers for electrons failed the same check (1.6 eV off, no better than no change), and oxynitrides, the interface's own dipole and the other properties are unchecked.", "properties": {"barrier for holes": {"bar": "missed, with an error in a change of 0.63 eV, where 0.5 was allowed and predicting no change gives 1.03", "least_change_taken_as_resolved": "0.65 eV"}}, "failed": {"barrier for electrons": "an error in a change of 1.63 eV, against a bar of 0.50 and 1.60 for predicting no change"}}, "known_limit": "Against 12 measured cases on GaN and SiC, ten of this method's conduction edges were within about 0.8 eV, as often high as low. MgO's was about 3 eV too low, and that of an oxide of Al and Ti 1.5 eV too high. So a change in the barrier for electrons between insulators was no better than predicting none. Where our DFT code holds a lanthanide's 4f shell in the core, it uses pslibrary's PAW files with an added f projector. That projector was set by agreement with VASP, so a repeat in VASP isn't wholly independent.", "caveats": ["The learned potential treated Er as Y. DFT has Er with its 4f shell in the core, so the edges leave out any 4f levels.", "By our own rule, a cell is partly crystallised if its cations' strongest Bragg peak is over half a perfect crystal's. Glassy ones have 0.15 to 0.4 of it, and some lie between.", "The hybrid's gaps of these glasses can miss those of real films by about 2 eV either way. Silica's is 9.9 eV against a measured 8.9 (Afanas'ev and Stesmans, 2000), and MgO's barriers on GaN are 2.3 eV for holes and 0.1 for electrons, against a measured 1.2 and 2.8 (Supardan and colleagues, 2019)."], "quench_ps": 13.8, "partly_crystallised": false, "strongest_bragg_peak_of_the_cations": 0.23, "barriers_ev": {"electrons": -0.647, "holes": 2.694}, "r2scan_gap_at_one_k_point_ev": 1.568, "largest_force_left_ev_angstrom": 0.186, "structure_from_learned_potential": {"lattice_angstrom": [[9.228, 5.328, 0.0], [-9.228, 5.328, 0.0], [0.0, 0.0, 46.498]], "sites_fractional": [["Si", 0.0003, 0.5052, 0.5905], ["Si", 0.1695, 0.8388, 0.5888], ["Si", 0.9962, 0.001, 0.5907], ["Si", 0.1664, 0.3387, 0.5916], ["Si", 0.3344, 0.6711, 0.5909], ["Si", 0.3322, 0.1694, 0.587], ["Si", 0.4981, 0.5, 0.5895], ["Si", 0.6669, 0.836, 0.5891], ["Si", 0.499, 0.0036, 0.5888], ["Si", 0.664, 0.3365, 0.5877], ["Si", 0.8382, 0.672, 0.5896], ["Si", 0.8322, 0.1722, 0.5911], ["C", 0.167, 0.6699, 0.5764], ["C", 0.3334, 0.0027, 0.5749], ["C", 0.1633, 0.1688, 0.5769], ["C", 0.3341, 0.5038, 0.5764], ["C", 0.5005, 0.8367, 0.5763], ["C", 0.499, 0.3365, 0.5744], ["C", 0.6677, 0.6677, 0.5767], ["C", 0.8324, 0.0044, 0.5764], ["C", 0.6656, 0.1696, 0.5758], ["C", 0.8337, 0.5034, 0.576], ["C", 0.002, 0.8378, 0.5758], ["C", 0.9997, 0.3379, 0.577], ["Si", 0.1665, 0.6666, 0.5357], ["Si", 0.3331, 0.0, 0.5347], ["Si", 0.1653, 0.167, 0.5358], ["Si", 0.3332, 0.5006, 0.5358], ["Si", 0.5, 0.8337, 0.5355], ["Si", 0.4998, 0.3341, 0.5346], ["Si", 0.6667, 0.6666, 0.5356], ["Si", 0.8334, 0.0012, 0.5357], ["Si", 0.6667, 0.1669, 0.5353], ["Si", 0.8338, 0.5008, 0.5353], ["Si", 0.0004, 0.8343, 0.5353], ["Si", 0.0001, 0.3343, 0.5361], ["C", 0.1667, 0.5, 0.5218], ["C", 0.3333, 0.8333, 0.5218], ["C", 0.1667, 1.0, 0.5218], ["C", 0.3333, 0.3333, 0.5218], ["C", 0.5, 0.6667, 0.5218], ["C", 0.5, 0.1667, 0.5218], ["C", 0.6667, 0.5, 0.5218], ["C", 0.8333, 0.8333, 0.5218], ["C", 0.6667, 1.0, 0.5218], ["C", 0.8333, 0.3333, 0.5218], ["C", 0.0, 0.6667, 0.5218], ["C", 0.0, 0.1667, 0.5218], ["Si", 0.1667, 0.5, 0.4811], ["Si", 0.3333, 0.8333, 0.4811], ["Si", 0.1667, 1.0, 0.4811], ["Si", 0.3333, 0.3333, 0.4811], ["Si", 0.5, 0.6667, 0.4811], ["Si", 0.5, 0.1667, 0.4811], ["Si", 0.6667, 0.5, 0.4811], ["Si", 0.8333, 0.8333, 0.4811], ["Si", 0.6667, 1.0, 0.4811], ["Si", 0.8333, 0.3333, 0.4811], ["Si", 0.0, 0.6667, 0.4811], ["Si", 0.0, 0.1667, 0.4811], ["C", 0.1667, 0.6667, 0.4675], ["C", 0.3333, 0.0, 0.4675], ["C", 0.1667, 0.1667, 0.4675], ["C", 0.3333, 0.5, 0.4675], ["C", 0.5, 0.8333, 0.4675], ["C", 0.5, 0.3333, 0.4675], ["C", 0.6667, 0.6667, 0.4675], ["C", 0.8333, 0.0, 0.4675], ["C", 0.6667, 0.1667, 0.4675], ["C", 0.8333, 0.5, 0.4675], ["C", 0.0, 0.8333, 0.4675], ["C", 0.0, 0.3333, 0.4675], ["Si", 0.1667, 0.6667, 0.4269], ["Si", 0.3333, 0.0, 0.4269], ["Si", 0.1667, 0.1667, 0.4269], ["Si", 0.3333, 0.5, 0.4269], ["Si", 0.5, 0.8333, 0.4269], ["Si", 0.5, 0.3333, 0.4269], ["Si", 0.6667, 0.6667, 0.4269], ["Si", 0.8333, 0.0, 0.4269], ["Si", 0.6667, 0.1667, 0.4269], ["Si", 0.8333, 0.5, 0.4269], ["Si", 0.0, 0.8333, 0.4269], ["Si", 0.0, 0.3333, 0.4269], ["C", 1.0, 0.5, 0.4135], ["C", 0.1667, 0.8333, 0.4135], ["C", 0.0, 0.0, 0.4135], ["C", 0.1667, 0.3333, 0.4135], ["C", 0.3333, 0.6667, 0.4135], ["C", 0.3333, 0.1667, 0.4135], ["C", 0.5, 0.5, 0.4135], ["C", 0.6667, 0.8333, 0.4135], ["C", 0.5, 1.0, 0.4135], ["C", 0.6667, 0.3333, 0.4135], ["C", 0.8333, 0.6667, 0.4135], ["C", 0.8333, 0.1667, 0.4135], ["Si", 1.0, 0.5, 0.3728], ["Si", 0.1667, 0.8333, 0.3728], ["Si", 0.0, 0.0, 0.3728], ["Si", 0.1667, 0.3333, 0.3728], ["Si", 0.3333, 0.6667, 0.3728], ["Si", 0.3333, 0.1667, 0.3728], ["Si", 0.5, 0.5, 0.3728], ["Si", 0.6667, 0.8333, 0.3728], ["Si", 0.5, 1.0, 0.3728], ["Si", 0.6667, 0.3333, 0.3728], ["Si", 0.8333, 0.6667, 0.3728], ["Si", 0.8333, 0.1667, 0.3728], ["C", 0.1667, 0.6667, 0.3592], ["C", 0.3333, 0.0, 0.3592], ["C", 0.1667, 0.1667, 0.3592], ["C", 0.3333, 0.5, 0.3592], ["C", 0.5, 0.8333, 0.3592], ["C", 0.5, 0.3333, 0.3592], ["C", 0.6667, 0.6667, 0.3592], ["C", 0.8333, 0.0, 0.3592], ["C", 0.6667, 0.1667, 0.3592], ["C", 0.8333, 0.5, 0.3592], ["C", 0.0, 0.8333, 0.3592], ["C", 0.0, 0.3333, 0.3592], ["H", 0.1667, 0.6667, 0.3362], ["H", 0.3333, 0.0, 0.3362], ["H", 0.1667, 0.1667, 0.3362], ["H", 0.3333, 0.5, 0.3362], ["H", 0.5, 0.8333, 0.3362], ["H", 0.5, 0.3333, 0.3362], ["H", 0.6667, 0.6667, 0.3362], ["H", 0.8333, 0.0, 0.3362], ["H", 0.6667, 0.1667, 0.3362], ["H", 0.8333, 0.5, 0.3362], ["H", 0.0, 0.8333, 0.3362], ["H", 0.0, 0.3333, 0.3362], ["Si", 0.0022, 0.5061, 0.9986], ["Si", 0.1667, 0.8348, 0.0006], ["Si", 0.998, 0.0004, 0.9989], ["Si", 0.1759, 0.3393, 0.9961], ["Si", 0.3353, 0.6721, 0.9994], ["Si", 0.329, 0.1631, 0.0012], ["Si", 0.5011, 0.5001, 0.9997], ["Si", 0.666, 0.8353, 0.9991], ["Si", 0.5003, 0.0054, 0.0006], ["Si", 0.6719, 0.3396, 0.001], ["Si", 0.8349, 0.6689, 0.0011], ["Si", 0.8276, 0.169, 0.9965], ["C", 0.1672, 0.669, 0.0135], ["C", 0.3326, 0.9999, 0.0143], ["C", 0.1646, 0.1689, 0.0128], ["C", 0.336, 0.5035, 0.0128], ["C", 0.5013, 0.8384, 0.0132], ["C", 0.4996, 0.3322, 0.0132], ["C", 0.6665, 0.6676, 0.0133], ["C", 0.8334, 0.0048, 0.0119], ["C", 0.6678, 0.1708, 0.0137], ["C", 0.8363, 0.5037, 0.0144], ["C", 0.0003, 0.8363, 0.0138], ["C", 0.0022, 0.3352, 0.0097], ["Si", 0.1665, 0.6667, 0.0539], ["Si", 0.3332, 0.9997, 0.0545], ["Si", 0.1657, 0.1675, 0.0536], ["Si", 0.3335, 0.5003, 0.0535], ["Si", 0.5003, 0.8342, 0.0538], ["Si", 0.4999, 0.3331, 0.054], ["Si", 0.6662, 0.6667, 0.0539], ["Si", 0.8336, 0.0016, 0.0531], ["Si", 0.6674, 0.1673, 0.0541], ["Si", 0.8341, 0.5006, 0.0544], ["Si", 1.0, 0.834, 0.0542], ["Si", 0.0007, 0.3333, 0.0524], ["C", 0.1667, 0.5, 0.0676], ["C", 0.3333, 0.8333, 0.0676], ["C", 0.1667, 1.0, 0.0676], ["C", 0.3333, 0.3333, 0.0676], ["C", 0.5, 0.6667, 0.0676], ["C", 0.5, 0.1667, 0.0676], ["C", 0.6667, 0.5, 0.0676], ["C", 0.8333, 0.8333, 0.0676], ["C", 0.6667, 1.0, 0.0676], ["C", 0.8333, 0.3333, 0.0676], ["C", 0.0, 0.6667, 0.0676], ["C", 0.0, 0.1667, 0.0676], ["Si", 0.1667, 0.5, 0.1083], ["Si", 0.3333, 0.8333, 0.1083], ["Si", 0.1667, 1.0, 0.1083], ["Si", 0.3333, 0.3333, 0.1083], ["Si", 0.5, 0.6667, 0.1083], ["Si", 0.5, 0.1667, 0.1083], ["Si", 0.6667, 0.5, 0.1083], ["Si", 0.8333, 0.8333, 0.1083], ["Si", 0.6667, 1.0, 0.1083], ["Si", 0.8333, 0.3333, 0.1083], ["Si", 0.0, 0.6667, 0.1083], ["Si", 0.0, 0.1667, 0.1083], ["C", 0.1667, 0.6667, 0.1219], ["C", 0.3333, 0.0, 0.1219], ["C", 0.1667, 0.1667, 0.1219], ["C", 0.3333, 0.5, 0.1219], ["C", 0.5, 0.8333, 0.1219], ["C", 0.5, 0.3333, 0.1219], ["C", 0.6667, 0.6667, 0.1219], ["C", 0.8333, 0.0, 0.1219], ["C", 0.6667, 0.1667, 0.1219], ["C", 0.8333, 0.5, 0.1219], ["C", 0.0, 0.8333, 0.1219], ["C", 0.0, 0.3333, 0.1219], ["Si", 0.1667, 0.6667, 0.1625], ["Si", 0.3333, 0.0, 0.1625], ["Si", 0.1667, 0.1667, 0.1625], ["Si", 0.3333, 0.5, 0.1625], ["Si", 0.5, 0.8333, 0.1625], ["Si", 0.5, 0.3333, 0.1625], ["Si", 0.6667, 0.6667, 0.1625], ["Si", 0.8333, 0.0, 0.1625], ["Si", 0.6667, 0.1667, 0.1625], ["Si", 0.8333, 0.5, 0.1625], ["Si", 0.0, 0.8333, 0.1625], ["Si", 0.0, 0.3333, 0.1625], ["C", 1.0, 0.5, 0.1759], ["C", 0.1667, 0.8333, 0.1759], ["C", 0.0, 0.0, 0.1759], ["C", 0.1667, 0.3333, 0.1759], ["C", 0.3333, 0.6667, 0.1759], ["C", 0.3333, 0.1667, 0.1759], ["C", 0.5, 0.5, 0.1759], ["C", 0.6667, 0.8333, 0.1759], ["C", 0.5, 1.0, 0.1759], ["C", 0.6667, 0.3333, 0.1759], ["C", 0.8333, 0.6667, 0.1759], ["C", 0.8333, 0.1667, 0.1759], ["Si", 1.0, 0.5, 0.2166], ["Si", 0.1667, 0.8333, 0.2166], ["Si", 0.0, 0.0, 0.2166], ["Si", 0.1667, 0.3333, 0.2166], ["Si", 0.3333, 0.6667, 0.2166], ["Si", 0.3333, 0.1667, 0.2166], ["Si", 0.5, 0.5, 0.2166], ["Si", 0.6667, 0.8333, 0.2166], ["Si", 0.5, 1.0, 0.2166], ["Si", 0.6667, 0.3333, 0.2166], ["Si", 0.8333, 0.6667, 0.2166], ["Si", 0.8333, 0.1667, 0.2166], ["C", 0.1667, 0.6667, 0.2302], ["C", 0.3333, 0.0, 0.2302], ["C", 0.1667, 0.1667, 0.2302], ["C", 0.3333, 0.5, 0.2302], ["C", 0.5, 0.8333, 0.2302], ["C", 0.5, 0.3333, 0.2302], ["C", 0.6667, 0.6667, 0.2302], ["C", 0.8333, 0.0, 0.2302], ["C", 0.6667, 0.1667, 0.2302], ["C", 0.8333, 0.5, 0.2302], ["C", 0.0, 0.8333, 0.2302], ["C", 0.0, 0.3333, 0.2302], ["H", 0.1667, 0.6667, 0.2532], ["H", 0.3333, 0.0, 0.2532], ["H", 0.1667, 0.1667, 0.2532], ["H", 0.3333, 0.5, 0.2532], ["H", 0.5, 0.8333, 0.2532], ["H", 0.5, 0.3333, 0.2532], ["H", 0.6667, 0.6667, 0.2532], ["H", 0.8333, 0.0, 0.2532], ["H", 0.6667, 0.1667, 0.2532], ["H", 0.8333, 0.5, 0.2532], ["H", 0.0, 0.8333, 0.2532], ["H", 0.0, 0.3333, 0.2532], ["O", 0.9748, 0.1594, 0.7539], ["O", 0.3988, 0.4814, 0.8384], ["Er", 0.4173, 0.2633, 0.7135], ["Nb", 0.146, 0.3096, 0.7656], ["O", 0.2492, 0.0558, 0.7326], ["Nb", 0.8419, 0.5208, 0.9374], ["O", 0.2113, 0.3522, 0.9612], ["O", 0.1666, 0.3873, 0.8042], ["O", 0.3105, 0.7239, 0.7989], ["O", 0.2955, 0.8251, 0.7431], ["O", 0.1569, 0.5089, 0.6932], ["Nb", 0.5113, 0.5714, 0.751], ["O", 0.5805, 0.7631, 0.7804], ["O", 0.6532, 0.3414, 0.6232], ["O", 0.9771, 0.8237, 0.6737], ["O", 0.0022, 0.6103, 0.9072], ["O", 0.1728, 0.353, 0.6259], ["O", 0.3541, 0.0978, 0.672], ["O", 0.6684, 0.8316, 0.965], ["Nb", 0.1433, 0.7821, 0.8852], ["O", 0.67, 0.7443, 0.7294], ["O", 0.8365, 0.6637, 0.9657], ["O", 0.7963, 0.3441, 0.9147], ["O", 0.1244, 0.191, 0.8511], ["O", 0.6266, 0.4087, 0.839], ["Er", 0.3067, 0.5172, 0.657], ["O", 0.2827, 0.8599, 0.8468], ["Nb", 0.1363, 0.8797, 0.7484], ["Nb", 0.6289, 0.1696, 0.9378], ["Nb", 0.6054, 0.5447, 0.825], ["O", 0.9968, 0.9832, 0.9633], ["O", 0.3203, 0.385, 0.7401], ["O", 0.972, 0.9806, 0.6255], ["Er", 0.0194, 0.158, 0.8922], ["O", 0.4912, 0.4793, 0.6252], ["O", 0.2722, 0.7045, 0.8892], ["O", 0.5037, 0.2457, 0.9259], ["Nb", 0.8129, 0.8418, 0.6521], ["Nb", 0.3152, 0.9772, 0.8153], ["O", 0.7323, 0.5722, 0.9164], ["O", 0.5975, 0.4767, 0.7302], ["O", 0.0381, 0.8351, 0.8552], ["Nb", 0.3811, 0.3236, 0.9372], ["O", 0.6048, 0.3168, 0.6776], ["Er", 0.2955, 0.5759, 0.9261], ["Er", 0.7674, 0.7828, 0.9313], ["O", 0.8778, 0.2316, 0.8682], ["O", 0.0941, 0.3927, 0.9022], ["Nb", 0.3646, 0.9445, 0.6575], ["O", 0.5265, 0.8312, 0.8522], ["Nb", 0.6085, 0.8943, 0.8875], ["O", 0.1796, 0.8448, 0.6246], ["O", 0.5154, 0.9699, 0.6824], ["O", 0.0998, 0.4637, 0.7521], ["Nb", 0.1484, 0.9752, 0.9381], ["Nb", 0.0226, 0.6987, 0.6535], ["Nb", 0.1795, 0.6101, 0.7258], ["O", 0.8031, 0.654, 0.8036], ["Nb", 0.445, 0.8276, 0.7712], ["O", 0.9893, 0.5199, 0.6262], ["Er", 0.805, 0.333, 0.6539], ["O", 0.3328, 0.6805, 0.9652], ["O", 0.8064, 0.9541, 0.8947], ["O", 0.9034, 0.956, 0.8064], ["O", 0.1942, 0.1564, 0.9187], ["O", 0.9939, 0.5216, 0.9638], ["O", 0.4852, 0.0057, 0.6241], ["O", 0.3774, 0.4363, 0.909], ["O", 0.3425, 0.1514, 0.8281], ["O", 0.0559, 0.5509, 0.8541], ["O", 0.3807, 0.6536, 0.7429], ["Er", 0.2997, 0.6469, 0.843], ["O", 0.5115, 0.4869, 0.7863], ["O", 0.3067, 0.1463, 0.9662], ["O", 0.2064, 0.7717, 0.6743], ["O", 0.4583, 0.6979, 0.6874], ["O", 0.8233, 0.1866, 0.6255], ["O", 0.2182, 0.2008, 0.7859], ["O", 0.5038, 0.0343, 0.9654], ["O", 0.4681, 0.007, 0.7905], ["O", 0.1509, 0.8929, 0.7899], ["O", 0.3378, 0.6791, 0.6255], ["O", 0.3468, 0.1762, 0.622], ["O", 0.9484, 0.8515, 0.743], ["Nb", 0.954, 0.4125, 0.8826], ["Nb", 0.2573, 0.287, 0.8239], ["O", 0.1663, 0.8501, 0.9655], ["O", 0.6746, 0.8266, 0.6243], ["O", 0.3764, 0.3615, 0.6762], ["O", 0.7746, 0.9519, 0.6811], ["Nb", 0.8919, 0.81, 0.8286], ["Er", 0.8081, 0.9306, 0.7626], ["Er", 0.8145, 0.6557, 0.7102], ["O", 0.791, 0.1666, 0.9615], ["O", 0.6125, 0.9511, 0.7399], ["O", 0.9978, 0.8551, 0.9136], ["O", 0.6934, 0.3559, 0.9653], ["Nb", 0.5974, 0.8651, 0.7021], ["O", 0.5911, 0.0459, 0.9058], ["O", 0.2623, 0.9376, 0.9074], ["O", 0.9021, 0.5446, 0.6777], ["Nb", 0.4766, 0.3151, 0.6486], ["O", 0.0405, 0.6815, 0.7278], ["O", 0.7166, 0.7207, 0.8489], ["O", 0.8625, 0.6899, 0.6251], ["O", 0.7031, 0.6713, 0.6716], ["O", 0.539, 0.7373, 0.9107], ["O", 0.4997, 0.4784, 0.9644]]}, "structure_after_r2scan": {"lattice_angstrom": [[9.228, 5.328, 0.0], [-9.228, 5.328, 0.0], [0.0, 0.0, 46.498]], "sites_fractional": [["Si", 0.9979, 0.4977, 0.5894], ["Si", 0.1672, 0.8324, 0.5889], ["Si", 0.9949, 0.9944, 0.5917], ["Si", 0.1654, 0.3344, 0.5915], ["Si", 0.3346, 0.6679, 0.5913], ["Si", 0.3324, 0.1658, 0.5878], ["Si", 0.498, 0.4994, 0.5887], ["Si", 0.6671, 0.8314, 0.5897], ["Si", 0.4992, 0.0003, 0.5888], ["Si", 0.6654, 0.3349, 0.5867], ["Si", 0.8374, 0.6664, 0.5888], ["Si", 0.8314, 0.166, 0.5906], ["C", 0.1666, 0.665, 0.5766], ["C", 0.3322, 0.999, 0.5755], ["C", 0.163, 0.1644, 0.5777], ["C", 0.3327, 0.5012, 0.5766], ["C", 0.5009, 0.8332, 0.5768], ["C", 0.4981, 0.3337, 0.5747], ["C", 0.6679, 0.665, 0.5764], ["C", 0.8323, 0.9993, 0.5768], ["C", 0.6653, 0.1666, 0.5758], ["C", 0.834, 0.5001, 0.5751], ["C", 0.0016, 0.8338, 0.5759], ["C", 0.999, 0.3322, 0.5766], ["Si", 0.1667, 0.6658, 0.5356], ["Si", 0.3328, 0.9995, 0.535], ["Si", 0.1651, 0.1659, 0.536], ["Si", 0.3329, 0.5004, 0.5357], ["Si", 0.5003, 0.8331, 0.5357], ["Si", 0.4993, 0.3335, 0.5345], ["Si", 0.6669, 0.6663, 0.5354], ["Si", 0.8333, 0.0001, 0.5358], ["Si", 0.6665, 0.1662, 0.5352], ["Si", 0.8339, 0.5003, 0.5348], ["Si", 0.0005, 0.8338, 0.5353], ["Si", 1.0, 0.3332, 0.5358], ["C", 0.1667, 0.5, 0.5218], ["C", 0.3333, 0.8333, 0.5218], ["C", 0.1667, 1.0, 0.5218], ["C", 0.3333, 0.3333, 0.5218], ["C", 0.5, 0.6667, 0.5218], ["C", 0.5, 0.1667, 0.5218], ["C", 0.6667, 0.5, 0.5218], ["C", 0.8333, 0.8333, 0.5218], ["C", 0.6667, 1.0, 0.5218], ["C", 0.8333, 0.3333, 0.5218], ["C", 0.0, 0.6667, 0.5218], ["C", 0.0, 0.1667, 0.5218], ["Si", 0.1667, 0.5, 0.4811], ["Si", 0.3333, 0.8333, 0.4811], ["Si", 0.1667, 1.0, 0.4811], ["Si", 0.3333, 0.3333, 0.4811], ["Si", 0.5, 0.6667, 0.4811], ["Si", 0.5, 0.1667, 0.4811], ["Si", 0.6667, 0.5, 0.4811], ["Si", 0.8333, 0.8333, 0.4811], ["Si", 0.6667, 1.0, 0.4811], ["Si", 0.8333, 0.3333, 0.4811], ["Si", 0.0, 0.6667, 0.4811], ["Si", 0.0, 0.1667, 0.4811], ["C", 0.1667, 0.6667, 0.4675], ["C", 0.3333, 0.0, 0.4675], ["C", 0.1667, 0.1667, 0.4675], ["C", 0.3333, 0.5, 0.4675], ["C", 0.5, 0.8333, 0.4675], ["C", 0.5, 0.3333, 0.4675], ["C", 0.6667, 0.6667, 0.4675], ["C", 0.8333, 0.0, 0.4675], ["C", 0.6667, 0.1667, 0.4675], ["C", 0.8333, 0.5, 0.4675], ["C", 0.0, 0.8333, 0.4675], ["C", 0.0, 0.3333, 0.4675], ["Si", 0.1667, 0.6667, 0.4269], ["Si", 0.3333, 0.0, 0.4269], ["Si", 0.1667, 0.1667, 0.4269], ["Si", 0.3333, 0.5, 0.4269], ["Si", 0.5, 0.8333, 0.4269], ["Si", 0.5, 0.3333, 0.4269], ["Si", 0.6667, 0.6667, 0.4269], ["Si", 0.8333, 0.0, 0.4269], ["Si", 0.6667, 0.1667, 0.4269], ["Si", 0.8333, 0.5, 0.4269], ["Si", 0.0, 0.8333, 0.4269], ["Si", 0.0, 0.3333, 0.4269], ["C", 1.0, 0.5, 0.4135], ["C", 0.1667, 0.8333, 0.4135], ["C", 0.0, 0.0, 0.4135], ["C", 0.1667, 0.3333, 0.4135], ["C", 0.3333, 0.6667, 0.4135], ["C", 0.3333, 0.1667, 0.4135], ["C", 0.5, 0.5, 0.4135], ["C", 0.6667, 0.8333, 0.4135], ["C", 0.5, 1.0, 0.4135], ["C", 0.6667, 0.3333, 0.4135], ["C", 0.8333, 0.6667, 0.4135], ["C", 0.8333, 0.1667, 0.4135], ["Si", 1.0, 0.5, 0.3728], ["Si", 0.1667, 0.8333, 0.3728], ["Si", 0.0, 0.0, 0.3728], ["Si", 0.1667, 0.3333, 0.3728], ["Si", 0.3333, 0.6667, 0.3728], ["Si", 0.3333, 0.1667, 0.3728], ["Si", 0.5, 0.5, 0.3728], ["Si", 0.6667, 0.8333, 0.3728], ["Si", 0.5, 1.0, 0.3728], ["Si", 0.6667, 0.3333, 0.3728], ["Si", 0.8333, 0.6667, 0.3728], ["Si", 0.8333, 0.1667, 0.3728], ["C", 0.1667, 0.6667, 0.3592], ["C", 0.3333, 0.0, 0.3592], ["C", 0.1667, 0.1667, 0.3592], ["C", 0.3333, 0.5, 0.3592], ["C", 0.5, 0.8333, 0.3592], ["C", 0.5, 0.3333, 0.3592], ["C", 0.6667, 0.6667, 0.3592], ["C", 0.8333, 0.0, 0.3592], ["C", 0.6667, 0.1667, 0.3592], ["C", 0.8333, 0.5, 0.3592], ["C", 0.0, 0.8333, 0.3592], ["C", 0.0, 0.3333, 0.3592], ["H", 0.1667, 0.6667, 0.3362], ["H", 0.3333, 0.0, 0.3362], ["H", 0.1667, 0.1667, 0.3362], ["H", 0.3333, 0.5, 0.3362], ["H", 0.5, 0.8333, 0.3362], ["H", 0.5, 0.3333, 0.3362], ["H", 0.6667, 0.6667, 0.3362], ["H", 0.8333, 0.0, 0.3362], ["H", 0.6667, 0.1667, 0.3362], ["H", 0.8333, 0.5, 0.3362], ["H", 0.0, 0.8333, 0.3362], ["H", 0.0, 0.3333, 0.3362], ["Si", 0.0026, 0.503, 0.9992], ["Si", 0.1663, 0.8324, 0.0009], ["Si", 0.9999, 0.9994, 0.0007], ["Si", 0.1739, 0.336, 0.997], ["Si", 0.3353, 0.6692, 0.9996], ["Si", 0.3292, 0.161, 0.0013], ["Si", 0.4991, 0.496, 0.9992], ["Si", 0.6678, 0.8333, 0.9993], ["Si", 0.4994, 0.0015, 0.0013], ["Si", 0.6713, 0.3354, 0.0009], ["Si", 0.8348, 0.6655, 0.0009], ["Si", 0.8278, 0.1647, 0.9975], ["C", 0.1674, 0.667, 0.0135], ["C", 0.3322, 0.9978, 0.0144], ["C", 0.1662, 0.1676, 0.0133], ["C", 0.3357, 0.5011, 0.0129], ["C", 0.502, 0.8355, 0.0132], ["C", 0.4999, 0.33, 0.0128], ["C", 0.666, 0.6639, 0.0128], ["C", 0.834, 0.0022, 0.0126], ["C", 0.6673, 0.1678, 0.0138], ["C", 0.8357, 0.5005, 0.0142], ["C", 0.9996, 0.8327, 0.014], ["C", 0.0011, 0.3323, 0.0102], ["Si", 0.1665, 0.6665, 0.054], ["Si", 0.333, 0.9993, 0.0546], ["Si", 0.1663, 0.1674, 0.0539], ["Si", 0.3337, 0.5001, 0.0535], ["Si", 0.5004, 0.8336, 0.0539], ["Si", 0.4999, 0.3327, 0.054], ["Si", 0.6659, 0.6658, 0.0537], ["Si", 0.8335, 0.0011, 0.0536], ["Si", 0.6672, 0.1668, 0.0542], ["Si", 0.8339, 0.5, 0.0544], ["Si", 0.9997, 0.833, 0.0544], ["Si", 0.0003, 0.3327, 0.0527], ["C", 0.1667, 0.5, 0.0676], ["C", 0.3333, 0.8333, 0.0676], ["C", 0.1667, 1.0, 0.0676], ["C", 0.3333, 0.3333, 0.0676], ["C", 0.5, 0.6667, 0.0676], ["C", 0.5, 0.1667, 0.0676], ["C", 0.6667, 0.5, 0.0676], ["C", 0.8333, 0.8333, 0.0676], ["C", 0.6667, 1.0, 0.0676], ["C", 0.8333, 0.3333, 0.0676], ["C", 0.0, 0.6667, 0.0676], ["C", 0.0, 0.1667, 0.0676], ["Si", 0.1667, 0.5, 0.1083], ["Si", 0.3333, 0.8333, 0.1083], ["Si", 0.1667, 1.0, 0.1083], ["Si", 0.3333, 0.3333, 0.1083], ["Si", 0.5, 0.6667, 0.1083], ["Si", 0.5, 0.1667, 0.1083], ["Si", 0.6667, 0.5, 0.1083], ["Si", 0.8333, 0.8333, 0.1083], ["Si", 0.6667, 1.0, 0.1083], ["Si", 0.8333, 0.3333, 0.1083], ["Si", 0.0, 0.6667, 0.1083], ["Si", 0.0, 0.1667, 0.1083], ["C", 0.1667, 0.6667, 0.1219], ["C", 0.3333, 0.0, 0.1219], ["C", 0.1667, 0.1667, 0.1219], ["C", 0.3333, 0.5, 0.1219], ["C", 0.5, 0.8333, 0.1219], ["C", 0.5, 0.3333, 0.1219], ["C", 0.6667, 0.6667, 0.1219], ["C", 0.8333, 0.0, 0.1219], ["C", 0.6667, 0.1667, 0.1219], ["C", 0.8333, 0.5, 0.1219], ["C", 0.0, 0.8333, 0.1219], ["C", 0.0, 0.3333, 0.1219], ["Si", 0.1667, 0.6667, 0.1625], ["Si", 0.3333, 0.0, 0.1625], ["Si", 0.1667, 0.1667, 0.1625], ["Si", 0.3333, 0.5, 0.1625], ["Si", 0.5, 0.8333, 0.1625], ["Si", 0.5, 0.3333, 0.1625], ["Si", 0.6667, 0.6667, 0.1625], ["Si", 0.8333, 0.0, 0.1625], ["Si", 0.6667, 0.1667, 0.1625], ["Si", 0.8333, 0.5, 0.1625], ["Si", 0.0, 0.8333, 0.1625], ["Si", 0.0, 0.3333, 0.1625], ["C", 1.0, 0.5, 0.1759], ["C", 0.1667, 0.8333, 0.1759], ["C", 0.0, 0.0, 0.1759], ["C", 0.1667, 0.3333, 0.1759], ["C", 0.3333, 0.6667, 0.1759], ["C", 0.3333, 0.1667, 0.1759], ["C", 0.5, 0.5, 0.1759], ["C", 0.6667, 0.8333, 0.1759], ["C", 0.5, 1.0, 0.1759], ["C", 0.6667, 0.3333, 0.1759], ["C", 0.8333, 0.6667, 0.1759], ["C", 0.8333, 0.1667, 0.1759], ["Si", 1.0, 0.5, 0.2166], ["Si", 0.1667, 0.8333, 0.2166], ["Si", 0.0, 0.0, 0.2166], ["Si", 0.1667, 0.3333, 0.2166], ["Si", 0.3333, 0.6667, 0.2166], ["Si", 0.3333, 0.1667, 0.2166], ["Si", 0.5, 0.5, 0.2166], ["Si", 0.6667, 0.8333, 0.2166], ["Si", 0.5, 1.0, 0.2166], ["Si", 0.6667, 0.3333, 0.2166], ["Si", 0.8333, 0.6667, 0.2166], ["Si", 0.8333, 0.1667, 0.2166], ["C", 0.1667, 0.6667, 0.2302], ["C", 0.3333, 0.0, 0.2302], ["C", 0.1667, 0.1667, 0.2302], ["C", 0.3333, 0.5, 0.2302], ["C", 0.5, 0.8333, 0.2302], ["C", 0.5, 0.3333, 0.2302], ["C", 0.6667, 0.6667, 0.2302], ["C", 0.8333, 0.0, 0.2302], ["C", 0.6667, 0.1667, 0.2302], ["C", 0.8333, 0.5, 0.2302], ["C", 0.0, 0.8333, 0.2302], ["C", 0.0, 0.3333, 0.2302], ["H", 0.1667, 0.6667, 0.2532], ["H", 0.3333, 0.0, 0.2532], ["H", 0.1667, 0.1667, 0.2532], ["H", 0.3333, 0.5, 0.2532], ["H", 0.5, 0.8333, 0.2532], ["H", 0.5, 0.3333, 0.2532], ["H", 0.6667, 0.6667, 0.2532], ["H", 0.8333, 0.0, 0.2532], ["H", 0.6667, 0.1667, 0.2532], ["H", 0.8333, 0.5, 0.2532], ["H", 0.0, 0.8333, 0.2532], ["H", 0.0, 0.3333, 0.2532], ["O", 0.9598, 0.0829, 0.7555], ["O", 0.4007, 0.4295, 0.8344], ["Er", 0.3849, 0.1924, 0.7074], ["Nb", 0.1302, 0.2379, 0.765], ["O", 0.2394, 0.9959, 0.7334], ["Nb", 0.8421, 0.5039, 0.9382], ["O", 0.2032, 0.3468, 0.9621], ["O", 0.1466, 0.3143, 0.8038], ["O", 0.2937, 0.653, 0.8028], ["O", 0.2721, 0.7564, 0.7452], ["O", 0.1508, 0.4653, 0.6948], ["Nb", 0.4859, 0.495, 0.743], ["O", 0.5871, 0.7595, 0.7897], ["O", 0.6617, 0.3466, 0.6222], ["O", 0.9699, 0.7889, 0.6745], ["O", 0.0036, 0.5904, 0.9064], ["O", 0.1709, 0.3475, 0.6259], ["O", 0.3231, 0.0187, 0.6737], ["O", 0.6782, 0.8337, 0.9652], ["Nb", 0.1606, 0.7342, 0.8833], ["O", 0.6567, 0.6774, 0.7325], ["O", 0.8381, 0.6557, 0.9652], ["O", 0.8016, 0.3243, 0.9155], ["O", 0.1221, 0.1489, 0.853], ["O", 0.6277, 0.3664, 0.8284], ["Er", 0.2965, 0.5009, 0.6575], ["O", 0.3207, 0.8217, 0.8497], ["Nb", 0.1226, 0.8198, 0.7485], ["Nb", 0.6318, 0.1459, 0.9378], ["Nb", 0.6104, 0.5112, 0.8196], ["O", 0.0062, 0.9886, 0.9653], ["O", 0.2914, 0.3067, 0.736], ["O", 0.9676, 0.9634, 0.6265], ["Er", 0.0057, 0.104, 0.8932], ["O", 0.4923, 0.4877, 0.6247], ["O", 0.2989, 0.677, 0.8929], ["O", 0.5131, 0.2298, 0.9234], ["Nb", 0.8099, 0.8128, 0.6518], ["Nb", 0.2808, 0.9078, 0.8193], ["O", 0.7385, 0.5591, 0.9161], ["O", 0.5729, 0.4033, 0.723], ["O", 0.0763, 0.7927, 0.847], ["Nb", 0.399, 0.3093, 0.9355], ["O", 0.579, 0.2684, 0.6736], ["Er", 0.2911, 0.5354, 0.9315], ["Er", 0.7558, 0.7612, 0.9323], ["O", 0.8822, 0.1984, 0.8695], ["O", 0.0889, 0.347, 0.9063], ["Nb", 0.3543, 0.8914, 0.6549], ["O", 0.5272, 0.7488, 0.8554], ["Nb", 0.5724, 0.8387, 0.8907], ["O", 0.1725, 0.8261, 0.6247], ["O", 0.5012, 0.9015, 0.6806], ["O", 0.0736, 0.3854, 0.7525], ["Nb", 0.1393, 0.9701, 0.9393], ["Nb", 0.0139, 0.6664, 0.6527], ["Nb", 0.1594, 0.5453, 0.7294], ["O", 0.7946, 0.6204, 0.7936], ["Nb", 0.428, 0.7638, 0.7757], ["O", 0.9807, 0.4992, 0.6253], ["Er", 0.7877, 0.3061, 0.6523], ["O", 0.3323, 0.6734, 0.9653], ["O", 0.7703, 0.9198, 0.895], ["O", 0.9102, 0.9113, 0.8068], ["O", 0.2088, 0.1498, 0.9181], ["O", 0.9954, 0.5149, 0.964], ["O", 0.4849, 0.9984, 0.6242], ["O", 0.3859, 0.4188, 0.9079], ["O", 0.3234, 0.0883, 0.8305], ["O", 0.0801, 0.5187, 0.8584], ["O", 0.3581, 0.5833, 0.7489], ["Er", 0.3099, 0.5888, 0.8456], ["O", 0.5115, 0.4597, 0.7801], ["O", 0.3101, 0.1428, 0.9659], ["O", 0.1913, 0.7118, 0.6709], ["O", 0.4487, 0.6289, 0.6942], ["O", 0.8209, 0.1712, 0.6251], ["O", 0.221, 0.147, 0.7857], ["O", 0.501, 0.0251, 0.9658], ["O", 0.4215, 0.9344, 0.7915], ["O", 0.1138, 0.8196, 0.7908], ["O", 0.3406, 0.6768, 0.6267], ["O", 0.3519, 0.1757, 0.6233], ["O", 0.9374, 0.7956, 0.7409], ["Nb", 0.9579, 0.3728, 0.8858], ["Nb", 0.2484, 0.232, 0.824], ["O", 0.1631, 0.8454, 0.9655], ["O", 0.6746, 0.814, 0.6252], ["O", 0.3608, 0.3291, 0.6742], ["O", 0.7724, 0.9057, 0.6845], ["Nb", 0.9159, 0.7585, 0.8208], ["Er", 0.7923, 0.8589, 0.7645], ["Er", 0.8056, 0.6107, 0.7085], ["O", 0.7903, 0.1551, 0.9622], ["O", 0.595, 0.8824, 0.7402], ["O", 0.9804, 0.8954, 0.9141], ["O", 0.6918, 0.3455, 0.9649], ["Nb", 0.5863, 0.814, 0.7028], ["O", 0.5767, 0.0117, 0.9079], ["O", 0.2194, 0.8871, 0.9069], ["O", 0.887, 0.5088, 0.6765], ["Nb", 0.4846, 0.326, 0.6463], ["O", 0.0208, 0.6157, 0.729], ["O", 0.7514, 0.663, 0.8449], ["O", 0.8575, 0.6737, 0.6244], ["O", 0.6954, 0.6338, 0.6703], ["O", 0.5319, 0.6983, 0.9169], ["O", 0.495, 0.472, 0.9635]]}, "definitions": "The barrier for holes is the channel's valence edge less the insulator's, and that for electrons is the insulator's conduction edge less the channel's. By our own rule, the glass's valence edge passes over one filled level for every 20 anions, which in oxides usually puts it 0.2 to 0.7 eV under the highest, and with nitrogen can put it further. Its conduction edge passes over up to as many empty levels that are spread over fewer than ten atoms.", "run_times": ["r²SCAN and HSE06 on the channel's crystal in our DFT code (8 atoms): 8 s on 16 vCPUs (Intel Xeon).", "melt, quench and vibrations of the glass with PET-MAD, 6 runs (96 atoms): 1,705 to 2,179 s each on 4 vCPUs (AMD EPYC).", "r²SCAN relaxation of the glass in our DFT code, 6 runs (96 atoms): 264 to 790 s each on 16 vCPUs (AMD EPYC).", "levels of the glass in our DFT code, once with HSE06 and twice with dielectric-dependent PBE0, 6 runs (96 atoms): 231 to 431 s each on 16 vCPUs (AMD EPYC).", "melt and quench of the insulator on the channel with PET-MAD, 10 runs (276 atoms): 1,157 to 3,729 s each on 16 vCPUs (AMD EPYC).", "r²SCAN relaxation of the stack in our DFT code, 10 runs (372 atoms): 240 to 647 s each on 16 vCPUs (AMD EPYC, Intel Xeon)."]}